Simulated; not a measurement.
{"formula": "Sr6ZrO8", "space_group": "Fm-3m", "property": "vacancy", "of": {"defect": "Sr vacancy", "charge": 0}, "method": {"name": "r²SCAN supercell, relaxed in a fixed cell", "program": "dft", "known_error": "In 25 pure metals the vacancy's energy was 0.3 eV from the measured one on average and up to 1.1 eV off, and five vacancies other than O's in compounds with a gap were 0.2 to 1.1 eV too low; no alloy or metallic compound was checked, and of magnetic compounds only two oxides, whose O vacancies were 0.3 and 0.9 eV too high."}, "notes": ["It is in a supercell of 60 atoms that repeats every 10.1 Å.", "In the compound the chemical potential of Sr is at most its element's, and wherever it is lower, the vacancy costs less by as much.", "Only the neutral defect was calculated, though in a crystal with a gap a charged one may cost less.", "The remaining notes are on the crystal's structure and ground state.", "The gap in r²SCAN is typically 20 to 30% too narrow, by our tests."], "caution": "Some of these results are doubtful; see the notes after them.", "values": {"formation_energy_with_its_atom_put_in_its_element_eV": 8.58, "the_same_with_no_atom_moved_eV": 9.39, "element_as": "fcc Sr (space group Fm-3m, ferromagnetic in r²SCAN, unlike the real metal; the moments lower that metal by about 8 meV per Sr atom)", "change_of_net_moment_muB": 1.9}, "structure": {"cell": {"a": 10.145}, "sites": [["Sr", "24d", 0, 0.25, 0.25], ["Zr", "4a", 0, 0, 0], ["O", "8c", 0.25, 0.25, 0.25], ["O", "24e", 0.211, 0, 0]], "relaxed_in": "r²SCAN", "starting_structure": "a calculated one from the Alexandria database"}, "ground_state": {"method": "r²SCAN", "program": "dft", "energy_above_hull_meV_per_atom": 19, "magnetic_order": "none"}, "notes_on_the_results": {"notes": ["Relaxing moves the nearest atoms: 6 O by 0.17 Å outwards.", "The crystal's gap in r²SCAN is 4.33 eV, and the vacancy leaves 2.0 empty states about 0.1 eV above the valence band.", "Many real oxides, nitrides and halides trap a hole on one or two anions beside a cation's vacancy, and a functional without exact exchange tends to spread it. So such a vacancy's empty levels may lie much deeper in the gap, and nothing here shows that it is a shallow acceptor.", "A learned potential (PET-OMat) gave DFT its first guess, and found no other low minimum by pushing the atoms around this vacancy. Two further starting structures for DFT had a new bond between two of the vacancy's anions. Those gave no clearly lower form. Also relaxed: the same site from a starting structure with bonded anions, 0.28 eV higher (its largest move is O's 0.81 Å, its shortest new contact is O–O at 1.51 Å and its highest filled level lies about 0.3 eV above the valence band); the same site from a starting structure with bonded anions, 0.35 eV higher (its largest move is O's 2.72 Å and its shortest new contact is O–O at 1.47 Å)."]}, "run_times": {"this_property": ["The learned potential PET-OMat, relaxations of a supercell with a vacancy (59 atoms, 1 defect position): 29 s on 16 vCPUs (AMD EPYC).", "r²SCAN relaxation in a fixed cell, 5 runs (2×2×2 k-mesh): from 15 s (59 atoms, 5 steps) to 57 s (59 atoms, 9 steps) on 16 vCPUs, summing to 2.8 min.", "r²SCAN single point, 10 runs (59 atoms, spin-polarised): from 22 s to 56 s (both of those: 2×2×2 k-mesh) on 16 vCPUs, summing to 7.0 min.", "r²SCAN single point, 2 runs (15 atoms): 5 s (32 k-points) and 6 s (108 k-points) on 4 vCPUs (Intel Xeon 6975P-C).", "Together these used 2.7 vCPU-hours.", "Its runs, timed or not, include those on the perfect crystal, but not any shared ones behind its element's energy."]}}